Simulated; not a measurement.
{"formula": "La3SeS2", "space_group": "Immm", "property": "relaxed structure and formation energy", "method": {"name": "r²SCAN+rVV10", "program": "dft"}, "notes": ["A learned potential took the relaxation's first steps, and DFT finished it. No distortion of lower symmetry was looked for, except any that an order of spins or orbitals brings, so the crystal may be unstable against one.", "The hull is built from a list of measured and predicted phases of these elements, in the same method. Most of those were relaxed by a learned potential and then loosely by DFT, which in a few left the potential's cell as it was.", "The states at the Fermi level are averaged over about 0.1 eV.", "A label such as La1 counts that element's sites, in the structure's order.", "The formation energy is relative to double hcp La, trigonal Se and orthorhombic S₈."], "structure": {"cell": {"a": 4.19, "b": 5.943, "c": 12.615}, "sites": [["La", "2a", 0, 0, 0], ["La", "4i", 0, 0, 0.3264], ["Se", "2d", 0.5, 0, 0.5], ["S", "4j", 0.5, 0, 0.1644]], "relaxed_in": "r²SCAN+rVV10", "before_relaxation": {"source": "a calculated one from the Alexandria database", "space_group": "Immm", "cell": {"a": 4.206, "b": 5.964, "c": 12.63}, "sites": [["La", "2a", 0, 0, 0], ["La", "4i", 0, 0, 0.3256], ["Se", "2d", 0.5, 0, 0.5], ["S", "4j", 0.5, 0, 0.1642]]}}, "values": {"formation_energy_eV_per_atom": -2.393, "energy_above_hull_meV_per_atom": 11, "cohesive_energy_eV_per_atom": 5.98, "band_gap_eV": 0.0, "states_at_fermi_level_per_eV_per_atom": 0.59, "unenhanced_sommerfeld_coefficient_mJ_per_K2_per_mol_of_atoms": 1.39, "density_g_per_cm3": 5.92, "volume_Å3_per_atom": 26.18, "magnetic_order": "none", "dimensions_of_bonding": 3, "is_polar": false, "nearest_neighbours_Å": {"La–S": 2.93, "La–Se": 2.97}, "neighbours": {"La1": "4 S at 2.95 Å and 2 Se at 2.97 Å [LaS₄Se₂ octahedron]", "La2": "4 S (2 at 2.93 and 2 at 2.97 Å) and 2 Se at 3.03 Å [LaS₄Se₂ octahedron]", "Se": "6 La (2 at 2.97 and 4 at 3.03 Å)", "S": "6 La (2 at 2.93, 2 at 2.95 and 2 at 2.97 Å)"}, "lowest_mixture_of_other_formulas": [{"formula": "La2SeS", "space_group": "R-3m", "share_of_atoms": 0.667, "formation_energy_eV_per_atom": -2.372, "structure_is_from": "Alexandria"}, {"formula": "LaS", "space_group": "Fm-3m", "share_of_atoms": 0.333, "formation_energy_eV_per_atom": -2.466, "structure_is_from": "the Materials Project"}], "energy_above_that_mixture_meV_per_atom": 11}, "notes_on_the_results": {"notes": ["Through its 2 Se and 4 S, each La shares edges with 12 La, and corners with 6 La (La–S/Se–La 176 to 180°).", "Another structure of this formula, one from OQMD in space group P-3m1, lies 8 meV per atom below the crystal. That structure has a formation energy of −2.401 eV per atom and 26.2 Å³ per atom, and is listed with 6 atoms in its primitive cell. On its own mesh of k-points, that structure's gap is zero in r²SCAN+rVV10.", "No lower state came from starting with parallel or opposed spins."], "on_the_method": {"known_error": "On compounds with a large volume per atom in our tests, it missed measured formation enthalpies by 0.06 eV per atom and volumes by 1.7% on average. Its competing phases and elements may have used any of our builds. Put on one zero, their energies agreed within 0.13 meV per atom in nine of ten, but about one magnetic run in fifty ended in another state."}}, "run_times": {"relaxation_and_ground_state": ["The learned potential PET-MAD, first guess at the structure, which DFT may not use (6 atoms): 10 s on 4 vCPUs (Intel Xeon).", "r²SCAN+rVV10 single point, 9 runs (6 atoms): from 8 s (192 k-points, light settings) to 16 s (192 k-points, spin-polarised, light settings) on 4 vCPUs (AMD EPYC), summing to 1.8 min.", "r²SCAN+rVV10 single point, 3 runs (12 atoms, spin-polarised, light settings): from 7 s (96 k-points) to 9 s (120 k-points) on 16 vCPUs (AMD EPYC), summing to 24 s.", "r²SCAN+rVV10 relaxation (6 atoms, 243 k-points, 4 steps): 7 s on 16 vCPUs (AMD EPYC).", "r²SCAN+rVV10 single point with band energies (6 atoms, 320 k-points, bands at 233 k-points): 13 s on 16 vCPUs (AMD EPYC).", "Together these used 19 vCPU-minutes."]}}